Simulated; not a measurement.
{"series": "Wet etching by HF, with 1 further water molecule: Si–SiH₃, with OH or SiH₃ on the centre", "what_changes": "the number of SiH₃ groups on the centre", "about": "These values are gathered from the members' own records, and the series may have further members that aren't given here. A pair of members is compared in the methods that have both. The methods disagree on it if two put it in opposite orders, each by more than any stated margin, and it's otherwise too close to tell if one is within that margin. Signs are counted likewise. A percentage is null where the mean size is within the margin. Agreement between methods doesn't show that they're right.", "quantities": [{"quantity": "the free-energy barrier at 25 °C, in kJ/mol, as the largest rise from the separate reactants, their complex or an intermediate", "methods_and_checks": ["Each cluster is a free molecule, whose name gives the bond that breaks after a dash, or as atoms 1 and 2 of its SMILES, and one step's rate isn't a film's etch rate. The functionals' values are def2-TZVPD single points by PySCF 2.15.1, in SMD water unless another continuum is named, on B3LYP-D4's structures, which a learned potential proposed, and with B3LYP-D4's vibrations. Any CCSD(T) is Psi4 1.11's DLPNO, with MP2's correction to the basis limit and ωB97M-V's solvation. The separate reactants are the cluster alone, and the etchant with its waters, each at 1 mol/L but for water, which is pure. Every method's barrier is along the path whose top is the lowest found by ωB97M-V, though it may start from a minimum beside that path, and every method's highest free energy is on that same path, which needn't be the lowest by the other methods. These calculations missed their check against measurements. ωB97M-V's barriers are 13 kJ/mol (17%) off on average for molecules in water, and order 49 of 53 clearly different pairs rightly, but its differences are about as far off as the measured ones are large. Against films' etch rates it's 27 kJ/mol (30%) off for Si, Ge and their compounds, and 44 (54%) too low for metals' oxides. It orders only 24 of 35 clear pairs of films rightly, and wrongly makes nitride faster than silica in dilute HF, and Ge slower than Si in H₂O₂."], "members": [{"member": "Si(OH)₃–SiH₃", "note": "Associative.", "ωB97M-V": 95.3, "PBE0-D3(BJ)": 99.6, "r²SCAN-D4": 92.1, "LC-ωPBE-D3(BJ)": 116.0, "CCSD(T)": 106.2, "ωB97M-V in C-PCM": 110.2}, {"member": "Si(SiH₃)(OH)₂–SiH₃", "note": "Associative.", "ωB97M-V": 88.6, "PBE0-D3(BJ)": 93.6, "r²SCAN-D4": 85.2, "LC-ωPBE-D3(BJ)": 108.0, "CCSD(T)": 101.5, "ωB97M-V in C-PCM": 102.6}], "agreement": {"margin": 4.0, "all methods": {"on_each_member's_sign": {"agree": 2, "disagree": 0}, "on_each_pair's_order": {"agree": 1, "disagree": 0}}, "PBE0-D3(BJ) against ωB97M-V": {"on_each_member's_sign": {"agree": 2, "disagree": 0}, "on_each_pair's_order": {"agree": 1, "disagree": 0}, "mean_difference": 4.65, "mean_absolute_difference_as_percent_of_the_mean_size": 5.1, "mean_absolute_difference_in_changes_between_members_as_percent_of_their_mean_size": 10.4}, "r²SCAN-D4 against ωB97M-V": {"on_each_member's_sign": {"agree": 2, "disagree": 0}, "on_each_pair's_order": {"agree": 1, "disagree": 0}, "mean_difference": -3.3, "mean_absolute_difference_as_percent_of_the_mean_size": 3.6, "mean_absolute_difference_in_changes_between_members_as_percent_of_their_mean_size": 3.0}, "LC-ωPBE-D3(BJ) against ωB97M-V": {"on_each_member's_sign": {"agree": 2, "disagree": 0}, "on_each_pair's_order": {"agree": 1, "disagree": 0}, "mean_difference": 20.1, "mean_absolute_difference_as_percent_of_the_mean_size": 21.8, "mean_absolute_difference_in_changes_between_members_as_percent_of_their_mean_size": 19.4}, "CCSD(T) against ωB97M-V": {"on_each_member's_sign": {"agree": 2, "disagree": 0}, "on_each_pair's_order": {"agree": 1, "disagree": 0}, "mean_difference": 11.9, "mean_absolute_difference_as_percent_of_the_mean_size": 12.9, "mean_absolute_difference_in_changes_between_members_as_percent_of_their_mean_size": 29.9}, "ωB97M-V in C-PCM against ωB97M-V": {"on_each_member's_sign": {"agree": 2, "disagree": 0}, "on_each_pair's_order": {"agree": 1, "disagree": 0}, "mean_difference": 14.5, "mean_absolute_difference_as_percent_of_the_mean_size": 15.7, "mean_absolute_difference_in_changes_between_members_as_percent_of_their_mean_size": 13.4}}}, {"quantity": "the path's highest free energy above the separate reactants at 25 °C, in kJ/mol", "methods_and_checks": ["Each cluster is a free molecule, whose name gives the bond that breaks after a dash, or as atoms 1 and 2 of its SMILES, and one step's rate isn't a film's etch rate. The functionals' values are def2-TZVPD single points by PySCF 2.15.1, in SMD water unless another continuum is named, on B3LYP-D4's structures, which a learned potential proposed, and with B3LYP-D4's vibrations. Any CCSD(T) is Psi4 1.11's DLPNO, with MP2's correction to the basis limit and ωB97M-V's solvation. The separate reactants are the cluster alone, and the etchant with its waters, each at 1 mol/L but for water, which is pure. Every method's barrier is along the path whose top is the lowest found by ωB97M-V, though it may start from a minimum beside that path, and every method's highest free energy is on that same path, which needn't be the lowest by the other methods. These calculations missed their check against measurements. ωB97M-V's barriers are 13 kJ/mol (17%) off on average for molecules in water, and order 49 of 53 clearly different pairs rightly, but its differences are about as far off as the measured ones are large. Against films' etch rates it's 27 kJ/mol (30%) off for Si, Ge and their compounds, and 44 (54%) too low for metals' oxides. It orders only 24 of 35 clear pairs of films rightly, and wrongly makes nitride faster than silica in dilute HF, and Ge slower than Si in H₂O₂."], "members": [{"member": "Si(OH)₃–SiH₃", "ωB97M-V": 95.3, "PBE0-D3(BJ)": 99.6, "r²SCAN-D4": 92.1, "LC-ωPBE-D3(BJ)": 116.0, "CCSD(T)": 106.2, "ωB97M-V in C-PCM": 110.2}, {"member": "Si(SiH₃)(OH)₂–SiH₃", "ωB97M-V": 88.6, "PBE0-D3(BJ)": 93.6, "r²SCAN-D4": 85.2, "LC-ωPBE-D3(BJ)": 108.0, "CCSD(T)": 101.5, "ωB97M-V in C-PCM": 102.6}], "agreement": {"margin": 4.0, "all methods": {"on_each_member's_sign": {"agree": 2, "disagree": 0}, "on_each_pair's_order": {"agree": 1, "disagree": 0}}, "PBE0-D3(BJ) against ωB97M-V": {"on_each_member's_sign": {"agree": 2, "disagree": 0}, "on_each_pair's_order": {"agree": 1, "disagree": 0}, "mean_difference": 4.65, "mean_absolute_difference_as_percent_of_the_mean_size": 5.1, "mean_absolute_difference_in_changes_between_members_as_percent_of_their_mean_size": 10.4}, "r²SCAN-D4 against ωB97M-V": {"on_each_member's_sign": {"agree": 2, "disagree": 0}, "on_each_pair's_order": {"agree": 1, "disagree": 0}, "mean_difference": -3.3, "mean_absolute_difference_as_percent_of_the_mean_size": 3.6, "mean_absolute_difference_in_changes_between_members_as_percent_of_their_mean_size": 3.0}, "LC-ωPBE-D3(BJ) against ωB97M-V": {"on_each_member's_sign": {"agree": 2, "disagree": 0}, "on_each_pair's_order": {"agree": 1, "disagree": 0}, "mean_difference": 20.1, "mean_absolute_difference_as_percent_of_the_mean_size": 21.8, "mean_absolute_difference_in_changes_between_members_as_percent_of_their_mean_size": 19.4}, "CCSD(T) against ωB97M-V": {"on_each_member's_sign": {"agree": 2, "disagree": 0}, "on_each_pair's_order": {"agree": 1, "disagree": 0}, "mean_difference": 11.9, "mean_absolute_difference_as_percent_of_the_mean_size": 12.9, "mean_absolute_difference_in_changes_between_members_as_percent_of_their_mean_size": 29.9}, "ωB97M-V in C-PCM against ωB97M-V": {"on_each_member's_sign": {"agree": 2, "disagree": 0}, "on_each_pair's_order": {"agree": 1, "disagree": 0}, "mean_difference": 14.5, "mean_absolute_difference_as_percent_of_the_mean_size": 15.7, "mean_absolute_difference_in_changes_between_members_as_percent_of_their_mean_size": 13.4}}}, {"quantity": "the free energy of the whole reaction with the neutral reagent, between separate molecules with no explicit water at 25 °C, in kJ/mol", "methods_and_checks": ["Each cluster is a free molecule, whose name gives the bond that breaks after a dash, or as atoms 1 and 2 of its SMILES, and one step's rate isn't a film's etch rate. The functionals' values are def2-TZVPD single points by PySCF 2.15.1, in SMD water unless another continuum is named, on B3LYP-D4's structures, which a learned potential proposed, and with B3LYP-D4's vibrations. Any CCSD(T) is Psi4 1.11's DLPNO, with MP2's correction to the basis limit and ωB97M-V's solvation. The separate reactants are the cluster alone, and the etchant with its waters, each at 1 mol/L but for water, which is pure.", "Against eight measured equilibria, ωB97M-V's net reactions are 28 kJ/mol (109%) too favourable for the four in which HF replaces a borate's OH, and 6 (47%) off on average for the rest.", "Against the NBS tables (Wagman et al., J. Phys. Chem. Ref. Data 11, Suppl. 2, 1982), ωB97M-V in SMD hydrates a lone HF 14 kJ/mol (43%) too weakly, and a water 4 kJ/mol (16%) too strongly, which by itself makes the side with HF too high."], "members": [{"member": "Si(OH)₃–SiH₃", "ωB97M-V": -163.8, "PBE0-D3(BJ)": -142.8, "r²SCAN-D4": -160.7, "LC-ωPBE-D3(BJ)": -148.9, "CCSD(T)": -160.9, "ωB97M-V in C-PCM": -165.5}, {"member": "Si(SiH₃)(OH)₂–SiH₃", "ωB97M-V": -163.4, "PBE0-D3(BJ)": -140.1, "r²SCAN-D4": -158.7, "LC-ωPBE-D3(BJ)": -147.7, "CCSD(T)": -158.3, "ωB97M-V in C-PCM": -165.0}, {"member": "Si(SiH₃)₂(OH)–SiH₃", "ωB97M-V": -133.3, "PBE0-D3(BJ)": -108.3, "r²SCAN-D4": -126.1, "LC-ωPBE-D3(BJ)": -116.9, "CCSD(T)": -126.3, "ωB97M-V in C-PCM": -134.7}], "agreement": {"margin": 4.0, "all methods": {"on_each_member's_sign": {"agree": 3, "disagree": 0}, "on_each_pair's_order": {"agree": 2, "disagree": 0, "too_close_to_tell": 1}}, "PBE0-D3(BJ) against ωB97M-V": {"on_each_member's_sign": {"agree": 3, "disagree": 0}, "on_each_pair's_order": {"agree": 2, "disagree": 0, "too_close_to_tell": 1}, "mean_difference": 23.1, "mean_absolute_difference_as_percent_of_the_mean_size": 15.0, "mean_absolute_difference_in_changes_between_members_as_percent_of_their_mean_size": 13.1}, "r²SCAN-D4 against ωB97M-V": {"on_each_member's_sign": {"agree": 3, "disagree": 0}, "on_each_pair's_order": {"agree": 2, "disagree": 0, "too_close_to_tell": 1}, "mean_difference": 5.0, "mean_absolute_difference_as_percent_of_the_mean_size": 3.3, "mean_absolute_difference_in_changes_between_members_as_percent_of_their_mean_size": 13.4}, "LC-ωPBE-D3(BJ) against ωB97M-V": {"on_each_member's_sign": {"agree": 3, "disagree": 0}, "on_each_pair's_order": {"agree": 2, "disagree": 0, "too_close_to_tell": 1}, "mean_difference": 15.7, "mean_absolute_difference_as_percent_of_the_mean_size": 10.2, "mean_absolute_difference_in_changes_between_members_as_percent_of_their_mean_size": 4.9}, "CCSD(T) against ωB97M-V": {"on_each_member's_sign": {"agree": 3, "disagree": 0}, "on_each_pair's_order": {"agree": 2, "disagree": 0, "too_close_to_tell": 1}, "mean_difference": 5.0, "mean_absolute_difference_as_percent_of_the_mean_size": 3.3, "mean_absolute_difference_in_changes_between_members_as_percent_of_their_mean_size": 13.4}, "ωB97M-V in C-PCM against ωB97M-V": {"on_each_member's_sign": {"agree": 3, "disagree": 0}, "on_each_pair's_order": {"agree": 2, "disagree": 0, "too_close_to_tell": 1}, "mean_difference": -1.57, "mean_absolute_difference_as_percent_of_the_mean_size": 1.0, "mean_absolute_difference_in_changes_between_members_as_percent_of_their_mean_size": 1.0}}}]}